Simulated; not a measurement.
{"formula": "BaO", "space_group": "P6_3/mmc", "property": "lattice thermal conductivity", "of": {"temperature_K": 300}, "method": {"name": "the phonons' Boltzmann equation with three-phonon, four-phonon and isotope scattering, and wave-like tunnelling between branches, on forces from r²SCAN", "program": "The DFT code, phono3py 4.13 and FourPhonon 1.3, with our own scripts for the force constants", "known_error": "In our test of r²SCAN near 300 K on 7 crystals with such strongly damped phonons, it was typically a factor of 1.4 from the measured value, and mostly too low."}, "notes": ["The conductivity is a mean over directions, for the perfect lattice as it is at 0 K, whether or not that survives to this temperature.", "The force constants were fitted to the forces in 84 randomly displaced supercells, with Born charges found by perturbation theory with r²SCAN.", "The strongest bonds set the cubic forces' share, which says little of a loosely held atom.", "The carriers' medians are weighted by the heat that each mode carries, and that of the free path needn't be the product of the other two. These medians follow whichever modes still carry the heat, so more scattering can raise them.", "Branches are counted from the lowest at each wavevector.", "The phonons' mesh has 3,971 wavevectors, and a listed mode's share of the heat is that of all its equivalent wavevectors together. The modes nearest Γ also stand for the longer waves that the mesh misses, so their shares, and those of the lowest frequencies, depend on the mesh.", "Tunnelling between branches is in the conductivity, and is left out of the shares of the heat and of the medians.", "The grains' walls are taken to scatter every phonon. The values by axis within one grain have the bulk crystal's tunnelling.", "Wavevectors q are in the reciprocal axes of the conventional cell.", "The remaining notes are on the crystal's structure and ground state.", "A real form can lie above another if it is made at high pressure or temperature. DFT can also misrank two forms, as r²SCAN puts rutile above anatase, and hcp Co above bcc.", "The gap in r²SCAN is typically 20 to 30% too narrow, by our tests."], "caution": "Some of these results are doubtful; see the notes after them.", "structure": {"cell": {"a": 3.787, "c": 6.616}, "sites": [["Ba", "2c", "1/3", "2/3", 0.25], ["O", "2a", 0, 0, 0]], "relaxed_in": "r²SCAN", "starting_structure": "a calculated one from the Materials Project"}, "values": {"conductivity_W_per_m_K": 4.5, "conductivity_by_axis_W_per_m_K": {"a": 4.2, "b": 4.2, "c": 5.0}, "isotopically_pure_conductivity_W_per_m_K": 4.5, "conductivity_in_100_nm_grains_W_per_m_K": 3.7, "conductivity_by_axis_within_one_100_nm_grain_W_per_m_K": {"a": 3.5, "b": 3.5, "c": 4.1}, "frequency_below_which_heat_is_carried_in_100_nm_grains_cm-1": {"50%": 81, "90%": 256}, "percent_of_heat_by_the_lowest_three_branches_in_100_nm_grains": 56, "lattice_thermal_diffusivity_mm2_per_s": 2.4, "isochoric_heat_capacity_MJ_per_m3_K": 1.88, "heat_carriers": {"median_free_path_nm": 8.9, "median_speed_km_per_s": 2.3, "median_lifetime_ps": 4.1, "percent_of_heat_capacity_that_carries_half_the_heat": 6.0}, "frequency_below_which_heat_is_carried_cm-1": {"50%": 72, "90%": 225}, "percent_of_heat_by_frequency_cm-1": {"0 to 50": 33, "50 to 100": 39, "100 to 150": 13, "150 to 200": 4, "200 to 250": 4, "250 to 300": 1, "300 to 350": 3, "over 350": 4}, "percent_of_heat_by_branch": {"1": 12, "2": 29, "3": 22, "4": 11, "5": 7, "6": 3, "7 to 12": 16}, "modes_that_carry_the_most_heat": [{"branch": 2, "at": "q = (1/19, 0, 1/11)", "equivalent_wavevectors": 12, "frequency_cm-1": 20, "speed_km_per_s": 2.8, "lifetime_ps": 100, "percent_of_heat": 4.3}, {"branch": 3, "at": "q = (1/19, 0, 0)", "equivalent_wavevectors": 6, "frequency_cm-1": 23, "speed_km_per_s": 4.3, "lifetime_ps": 61, "percent_of_heat": 3.7}, {"branch": 3, "at": "q = (1/19, 0, 1/11)", "equivalent_wavevectors": 12, "frequency_cm-1": 30, "speed_km_per_s": 4.2, "lifetime_ps": 18, "percent_of_heat": 1.8}, {"branch": 3, "at": "q = (0, 0, 1/11)", "equivalent_wavevectors": 2, "frequency_cm-1": 24, "speed_km_per_s": 5.2, "lifetime_ps": 61, "percent_of_heat": 1.7}, {"branch": 2, "at": "q = (1/19, 0, 0)", "equivalent_wavevectors": 6, "frequency_cm-1": 11, "speed_km_per_s": 2.0, "lifetime_ps": 110, "percent_of_heat": 1.4}, {"branch": 3, "at": "q = (1/19, 0, 2/11)", "equivalent_wavevectors": 12, "frequency_cm-1": 49, "speed_km_per_s": 4.7, "lifetime_ps": 8.8, "percent_of_heat": 0.9}, {"branch": 2, "at": "q = (1/19, 1/19, 1/11)", "equivalent_wavevectors": 12, "frequency_cm-1": 26, "speed_km_per_s": 3.0, "lifetime_ps": 21, "percent_of_heat": 0.8}, {"branch": 2, "at": "q = (1/19, 1/19, 2/11)", "equivalent_wavevectors": 12, "frequency_cm-1": 36, "speed_km_per_s": 2.6, "lifetime_ps": 27, "percent_of_heat": 0.8}], "heat_capacity_weighted_anharmonic_linewidth_percent_of_frequency": 4.2, "cubic_forces_at_classical_thermal_displacements_percent_of_harmonic": 16, "four_phonon_percent_of_heat_carrying_phonons_scattering": 10, "tunnelling_percent_of_conductivity": 4}, "measured": ["Measured on BaO (Fm-3m): thermal conductivity 3 W/(m K) (300 K, experimental value quoted from Landolt-Börnstein).", "Measured on BaO (Fm-3m): thermal conductivity 3 W/(m K) (ceramic, 298 K).", "Measured on BaO (Fm-3m): thermal conductivity 2.3 W/(m K) (300 K)."], "ground_state": {"method": "r²SCAN", "program": "dft", "energy_above_hull_meV_per_atom": 15, "magnetic_order": "none"}, "notes_on_the_results": {"notes": ["The conductivity would be 12% higher without four-phonon scattering, and 2% lower in the relaxation-time approximation.", "Our own correction for the longest sound waves, which phono3py's mesh samples poorly, gives 6% of the conductivity.", "Tunnelling isn't calculated again for the mean values without four-phonon scattering, with one isotope of each element and in grains, but is held at 0.19 W/(m K).", "By the fitted force constants, the lowest optical mode at Γ is 79 cm⁻¹, moving the atoms mostly perpendicular to c, with 100% of its kinetic energy on Ba; and the lowest mode of the waves that double the cell, at A, is 49 cm⁻¹, moving the atoms mostly perpendicular to c, with 91% of its kinetic energy on Ba.", "At 300 K its phonons are strongly damped. Heat then also shifts their frequencies, which is left out, and can change the value by a third or more.", "A separate calculation of its harmonic spectrum, by frozen waves, found no imaginary mode at its own wavevectors.", "The remaining notes are on the crystal's structure and ground state.", "The crystal lies 15 meV per atom above another structure of this formula, a measured one (COD 9008599) in space group Fm-3m."]}, "run_times": {"this_property": ["Drawing of randomly displaced supercells: 1 s on 4 vCPUs (AMD EPYC).", "r²SCAN single point, 88 runs: from 6 s (16 atoms, 2×2×2 k-mesh) to 31 s (32 atoms, 12 k-points) on 4 vCPUs (AMD EPYC), summing to 17 min.", "r²SCAN DFPT permittivity and Born charges with their ground state (4 atoms, 196 k-points, further k-points of its own for the field's response): 11 s on 4 vCPUs (AMD EPYC).", "phono3py and FourPhonon, phonon Boltzmann transport with three-phonon scattering and randomly sampled four-phonon processes, after a fit of force constants to given forces (4 atoms, 3,971 three-phonon q-points): 5.5 min on 16 vCPUs (AMD EPYC).", "Together these used 2.6 vCPU-hours."]}}